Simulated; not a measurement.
{"formula": "W4O10(PO4)", "space_group": "P2_12_12_1", "property": "plasma frequency and Fermi velocity", "method": {"name": "r²SCAN+U (U = 3 eV on W)", "program": "The DFT code and BoltzTraP2 26.3.1", "known_error": "In our tests on 28 metals, its plasma frequencies missed the measured ones by 13% in the median and were mostly too high, most of all in the magnets Fe and FeSn, at 1.7 and 2.6 times the measured."}, "notes": ["BoltzTraP2 interpolated the bands from 1836 irreducible k-points. The sums over the Fermi surface are at 300 K, without spin–orbit coupling. The plasma frequency is Drude's, unscreened. All electrons are taken to have one mean free path λ, which isn't calculated. Correlations that make electrons heavier are left out.", "These figures depend on the U, and this method can leave a real Mott insulator metallic.", "These are the figures of the magnetic order that is given, and can change much with that order.", "The remaining notes are on the crystal's structure and ground state.", "r²SCAN+U can choose the wrong magnetic order, or give one to a crystal that really has none."], "caution": "Some of these results are doubtful; see the notes after them.", "values": {"plasma_frequency_eV": 2.02, "rms_fermi_velocity_1e5_m_per_s": 5.87, "resistivity_times_mean_free_path_1e-16_ohm_m2": 84.6, "lowest_plasma_frequency_eV": 0.07, "highest_plasma_frequency_eV": 2.57, "resistivity_times_mean_free_path_along_best_axis_1e-16_ohm_m2": 49.1, "resistivity_times_mean_free_path_along_worst_axis_1e-16_ohm_m2": null, "spin_polarisation_of_current_percent": 95}, "structure": {"cell": {"a": 5.315, "b": 6.577, "c": 29.828}, "sites": [["W", "4a", 0.2407, 0.07, 0.3723], ["W", "4a", 0.2431, 0.4123, 0.4745], ["W", "4a", 0.2448, 0.0924, 0.6783], ["W", "4a", 0.2465, 0.7572, 0.5752], ["P", "4a", 0.2339, 0.7152, 0.2866], ["O", "4a", 0.0191, 0.2627, 0.3385], ["O", "4a", 0.0225, 0.2751, 0.6553], ["O", "4a", 0.0218, 0.1117, 0.2084], ["O", "4a", 0.0273, 0.9392, 0.5486], ["O", "4a", 0.0285, 0.6055, 0.4445], ["O", "4a", 0.039, 0.1088, 0.8978], ["O", "4a", 0.0399, 0.7724, 0.0034], ["O", "4a", 0.0401, 0.4334, 0.1089], ["O", "4a", 0.0508, 0.4275, 0.7988], ["O", "4a", 0.2341, 0.2234, 0.7374], ["O", "4a", 0.2458, 0.9271, 0.6294], ["O", "4a", 0.2436, 0.5823, 0.5265], ["O", "4a", 0.2429, 0.2447, 0.4203], ["O", "4a", 0.256, 0.0923, 0.8154]], "relaxed_in": "r²SCAN+U (U = 3 eV on W)", "starting_structure": "a measured one from the Crystallography Open Database"}, "ground_state": {"method": "r²SCAN+U", "program": "dft", "energy_above_hull_meV_per_atom": 0, "magnetic_order": "ferromagnetic", "kind_of_order_is_decided_in_this_method": false}, "notes_on_the_results": {"notes": ["The plasma frequency is 2.57 eV along a, 2.36 along b and 0.07 along c, with a root mean square of 2.02.", "The resistivity times λ is 49.1 × 10⁻¹⁶ Ω m² along a, 66.5 along b and 52000 along c, with a harmonic mean of 84.6. A product of over 999 isn't given as a value, since it is only rough, and the k-mesh's noise can make it far too low.", "The mean plasma frequency is 1.99 eV for the majority spin and 0.33 eV for the minority spin, which add in squares. In these sums the two spins have 0.04 and 0.03 states per eV and atom, with root-mean-square velocities of 7.61 and 1.49 × 10⁵ m/s. With one relaxation time, the current's spin polarisation is 95%, in favour of the majority spin.", "A plasma frequency under 0.2 eV may be mostly the k-mesh's noise.", "The remaining notes are on the crystal's structure and ground state.", "The magnetic order is undecided, since the lowest states are too close to rank with confidence.", "The ground state's Fermi level lies about 1.0 eV above a gap of about 1.2 eV, with 4 electrons between them for every 76 atoms.", "The crystal comes out as a metal with its U, which suits insulators: a U favours moments, and an order of charges or orbitals that would open a gap can be missed."]}, "run_times": {"this_property": ["r²SCAN+U single point with band energies, 26 runs (76 atoms, 96 k-points, spin-polarised): from 6.5 min (bands at 143 k-points) to 47 min (bands at 230 k-points) on 16 vCPUs, summing to 9.5 h.", "BoltzTraP2, band interpolation and Boltzmann transport, 6 runs (76 atoms, 16 bands): from 4 s (54 irreducible k-points) to 20 s (1,836 irreducible k-points) on 4 vCPUs, summing to 46 s.", "Together these used 152 vCPU-hours."]}}